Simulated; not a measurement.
{"formula": "Yb4Os7Ge6", "space_group": "Im-3m", "property": "relaxed structure and formation energy", "method": {"name": "r²SCAN", "program": "our DFT code", "known_error": "On alloys and other crystals with few anions or none in our tests, it missed measured formation enthalpies by 0.05 eV per atom and volumes by 1.5% on average. Its competing phases and elements may have used any of our builds. Put on one zero, their energies agreed within 0.13 meV per atom in nine of ten, but about one magnetic run in fifty ended in another state."}, "notes": ["A learned potential took the relaxation's first steps, and DFT finished it. No distortion of lower symmetry was looked for, except any that an order of spins or orbitals brings, so the crystal may be unstable against one.", "The values with spin–orbit coupling rest on a further run, with no atom moved and the spins started along c. All the others leave it out. In our tests on six compounds, our DFT code and VASP differed by 0.01 eV per atom on average in the coupling's effect on the formation energy.", "The hull is built from a list of measured and predicted phases of these elements, in the same method. Most of those were relaxed by a learned potential and then loosely by DFT, which in a few left the potential's cell as it was.", "In our tests the cohesive energies of 22 transition metals missed by 0.4 eV per atom on average, and a compound carries its elements' errors in proportion.", "The states at the Fermi level are averaged over about 0.1 eV.", "A label such as Os1 counts that element's sites, in the structure's order.", "The formation energy is relative to fcc Yb, hcp Os and diamond Ge.", "Our list of phases has no other structure of this formula, so none was compared.", "r²SCAN binds trivalent Yb too weakly, by about 0.6 eV for each Yb atom beyond its usual error, and divalent YbCl₂ by 0.4, in our tests against measurement. It also puts Yb's filled 4f levels too high, which narrows the gap of a compound of divalent Yb or closes it.", "r²SCAN can give a metal moments that are too large, or that the real one lacks, and can choose the wrong order."], "caution": "Some of these results are doubtful; see the notes after them.", "structure": {"cell": {"a": 8.271}, "sites": [["Yb", "8c", 0.25, 0.25, 0.25], ["Os", "2a", 0, 0, 0], ["Os", "12d", 0.25, 0, 0.5], ["Ge", "12e", 0.3097, 0, 0]], "relaxed_in": "r²SCAN", "before_relaxation": {"source": "a calculated one from the Materials Project", "space_group": "Im-3m", "cell": {"a": 8.306}, "sites": [["Yb", "8c", 0.25, 0.25, 0.25], ["Os", "2a", 0, 0, 0], ["Os", "12d", 0.25, 0, 0.5], ["Ge", "12e", 0.3087, 0, 0]]}}, "values": {"formation_energy_eV_per_atom": -0.341, "energy_above_hull_meV_per_atom": 71, "cohesive_energy_eV_per_atom": 5.53, "band_gap_eV": 0.0, "states_at_fermi_level_per_eV_per_atom": 0.77, "unenhanced_sommerfeld_coefficient_mJ_per_K2_per_mol_of_atoms": 1.8, "density_g_per_cm3": 14.43, "volume_Å3_per_atom": 16.64, "magnetic_order": "antiferromagnetic", "kind_of_order_is_decided_in_this_method": true, "net_moment_μB_per_formula_unit": 0.0, "formation_energy_with_spin_orbit_eV_per_atom": -0.367, "band_gap_with_spin_orbit_eV": 0.0, "states_at_fermi_level_with_spin_orbit_per_eV_per_atom": 1.12, "dimensions_of_bonding": 3, "is_polar": false, "nearest_neighbours_Å": {"Os–Ge": 2.56, "Yb–Os": 2.92}, "neighbours": {"Yb": "6 Os at 2.92 Å and 6 Ge at 2.97 Å [distorted cuboctahedron]", "Os1": "6 Ge at 2.56 Å [octahedron]", "Os2": "4 Ge at 2.60 Å, 4 Os at 2.92 Å and 4 Yb at 2.92 Å", "Ge": "5 Os (1 at 2.56 and 4 at 2.60 Å) and 4 Yb at 2.97 Å"}, "shortest_distances_of_other_pairs_Å": {"Ge–Ge": 3.15}, "lowest_mixture_of_other_formulas": [{"formula": "Yb3OsGe6", "space_group": "Cmcm", "share_of_atoms": 0.392, "formation_energy_eV_per_atom": -0.557, "structure_is_from": "our own calculations"}, {"formula": "Os", "share_of_atoms": 0.372}, {"formula": "YbGe", "space_group": "Cmcm", "share_of_atoms": 0.235, "formation_energy_eV_per_atom": -0.823, "structure_is_by_analogy": true}], "energy_above_that_mixture_meV_per_atom": 71}, "notes_on_the_results": {"notes": ["The relaxed crystal is itself among the listed phases, one from the Materials Project, and the Materials Project or the COD lists a sample in its space group.", "Spin–orbit coupling's change in the states at the Fermi level is so large that it may come from a sharp peak in the density of states, and is then unreliable."]}, "run_times": {"relaxation_and_ground_state": ["The learned potential PET-MAD, first guess at the structure, which DFT may not use (17 atoms): 15 s on 4 vCPUs (AMD EPYC).", "Our DFT code, r²SCAN single point, 5 runs (17 atoms): from 10 s (5×5×5 k-mesh, light settings) to 28 s (5×5×5 k-mesh, spin-polarised, light settings) on 4 vCPUs (AMD EPYC), summing to 92 s.", "Our DFT code, r²SCAN single point, 7 runs (spin-polarised): from 11 s (17 atoms, 7×7×7 k-mesh) to 83 s (34 atoms, 256 k-points) on 16 vCPUs (AMD EPYC), summing to 3.3 min.", "Our DFT code, r²SCAN relaxation (17 atoms, 5×5×5 k-mesh, spin-polarised, 5 steps): 17 s on 16 vCPUs (AMD EPYC).", "Our DFT code, r²SCAN single point with band energies (34 atoms, 256 k-points, bands at 80 k-points, spin-polarised): 2.6 min on 16 vCPUs (AMD EPYC).", "Our DFT code, r²SCAN single point with density of states (34 atoms, 32 k-points, 256-point k-mesh for the density of states, spin-polarised): 47 s on 16 vCPUs (AMD EPYC).", "Our DFT code, r²SCAN+SOC single point with density of states (34 atoms, 32 k-points, 256-point k-mesh for the density of states): 3.6 min on 16 vCPUs (AMD EPYC).", "Together these used 3.0 vCPU-hours."]}}